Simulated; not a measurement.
{"material": "amorphous Hf₀.₉Er₀.₁O₁.₉₅ on 4H-SiC", "family": "amorphous insulators on GaN and silicon carbide", "design": {"channel": "4H-SiC", "host": "Hf", "guest": "Er", "share": 0.1, "nitrogen": 0}, "what": "one periodic stack of amorphous Hf₀.₉Er₀.₁O₁.₉₅ and 4H-SiC(0001), with two interfaces", "formula": "Er4Hf31C120H24O80Si120", "method": "Quenched from the melt with the learned potential PET-MAD, and partly relaxed in r²SCAN (our DFT code) with the channel's inner planes held. The barriers use this stack's line-up, HSE06 edges for the channel, and dielectric-dependent PBE0 edges for the vibrating glass. The channel is two mirrored halves, whose backs are capped with hydrogen and face each other across a gap.", "check_against_measurements": {"summary": "Barriers for holes were compared with 18 photoemission values from three groups, mostly of simple oxides on GaN. A change of insulator within one group's values was 0.63 eV off, against 1.03 eV for predicting no change, but among the metal oxides alone it was hardly better than predicting no change. Barriers for electrons failed the same check (1.6 eV off, no better than no change), and oxynitrides, the interface's own dipole and the other properties are unchecked.", "properties": {"barrier for holes": {"bar": "missed, with an error in a change of 0.63 eV, where 0.5 was allowed and predicting no change gives 1.03", "least_change_taken_as_resolved": "0.65 eV"}}, "failed": {"barrier for electrons": "an error in a change of 1.63 eV, against a bar of 0.50 and 1.60 for predicting no change"}}, "known_limit": "Against 12 measured cases on GaN and SiC, ten of this method's conduction edges were within about 0.8 eV, as often high as low. MgO's was about 3 eV too low, and that of an oxide of Al and Ti 1.5 eV too high. So a change in the barrier for electrons between insulators was no better than predicting none. Where our DFT code holds a lanthanide's 4f shell in the core, it uses pslibrary's PAW files with an added f projector. That projector was set by agreement with VASP, so a repeat in VASP isn't wholly independent.", "caveats": ["The learned potential treated Er as Y. DFT has Er with its 4f shell in the core, so the edges leave out any 4f levels.", "By our own rule, a cell is partly crystallised if its cations' strongest Bragg peak is over half a perfect crystal's. Glassy ones have 0.15 to 0.4 of it, and some lie between.", "The hybrid's gaps of these glasses can miss those of real films by about 2 eV either way. Silica's is 9.9 eV against a measured 8.9 (Afanas'ev and Stesmans, 2000), and MgO's barriers on GaN are 2.3 eV for holes and 0.1 for electrons, against a measured 1.2 and 2.8 (Supardan and colleagues, 2019)."], "against_photoemission": "This very pair wasn't compared. In the check's HfO₂ on 4H-SiC, the insulator's conduction edge over the channel's valence edge is 0.23 eV above one group's measured value, and the barrier for holes is 0.57 eV above one group's measured value. This design may miss by another amount.", "quench_ps": 13.8, "partly_crystallised": false, "strongest_bragg_peak_of_the_cations": 0.403, "barriers_ev": {"electrons": 1.408, "holes": 1.538}, "r2scan_gap_at_one_k_point_ev": 1.436, "largest_force_left_ev_angstrom": 0.076, "structure_from_learned_potential": {"lattice_angstrom": [[9.228, 5.328, 0.0], [-9.228, 5.328, 0.0], [0.0, 0.0, 45.934]], "sites_fractional": [["Si", 0.0012, 0.5035, 0.5974], ["Si", 0.1661, 0.8344, 0.5984], ["Si", 0.0037, 0.0053, 0.5974], ["Si", 0.1704, 0.3408, 0.5968], ["Si", 0.3371, 0.6711, 0.5975], ["Si", 0.3362, 0.1719, 0.5972], ["Si", 0.5035, 0.5016, 0.5968], ["Si", 0.6677, 0.8358, 0.5958], ["Si", 0.5023, 0.0048, 0.5951], ["Si", 0.6684, 0.3354, 0.5969], ["Si", 0.8363, 0.6687, 0.5964], ["Si", 0.8383, 0.1695, 0.5967], ["C", 0.1686, 0.6689, 0.584], ["C", 0.3324, 0.002, 0.5838], ["C", 0.1691, 0.1721, 0.5834], ["C", 0.3379, 0.5046, 0.5835], ["C", 0.5014, 0.8359, 0.5827], ["C", 0.5033, 0.3362, 0.5829], ["C", 0.669, 0.6689, 0.5832], ["C", 0.8353, 0.0021, 0.5832], ["C", 0.6715, 0.1708, 0.5828], ["C", 0.8353, 0.5021, 0.5831], ["C", 0.0017, 0.8369, 0.5836], ["C", 0.0024, 0.3376, 0.5832], ["Si", 0.1669, 0.667, 0.5424], ["Si", 0.3324, 0.0001, 0.5422], ["Si", 0.167, 0.1676, 0.5422], ["Si", 0.334, 0.5006, 0.5421], ["Si", 0.4998, 0.8333, 0.5417], ["Si", 0.5005, 0.3338, 0.5419], ["Si", 0.667, 0.6668, 0.5419], ["Si", 0.8336, 0.0004, 0.5419], ["Si", 0.6678, 0.1677, 0.5418], ["Si", 0.8337, 0.5002, 0.5419], ["Si", 0.0004, 0.8341, 0.5422], ["Si", 0.0002, 0.3341, 0.542], ["C", 0.1667, 0.5, 0.5282], ["C", 0.3333, 0.8333, 0.5282], ["C", 0.1667, 1.0, 0.5282], ["C", 0.3333, 0.3333, 0.5282], ["C", 0.5, 0.6667, 0.5282], ["C", 0.5, 0.1667, 0.5282], ["C", 0.6667, 0.5, 0.5282], ["C", 0.8333, 0.8333, 0.5282], ["C", 0.6667, 1.0, 0.5282], ["C", 0.8333, 0.3333, 0.5282], ["C", 0.0, 0.6667, 0.5282], ["C", 0.0, 0.1667, 0.5282], ["Si", 0.1667, 0.5, 0.487], ["Si", 0.3333, 0.8333, 0.487], ["Si", 0.1667, 1.0, 0.487], ["Si", 0.3333, 0.3333, 0.487], ["Si", 0.5, 0.6667, 0.487], ["Si", 0.5, 0.1667, 0.487], ["Si", 0.6667, 0.5, 0.487], ["Si", 0.8333, 0.8333, 0.487], ["Si", 0.6667, 1.0, 0.487], ["Si", 0.8333, 0.3333, 0.487], ["Si", 0.0, 0.6667, 0.487], ["Si", 0.0, 0.1667, 0.487], ["C", 0.1667, 0.6667, 0.4732], ["C", 0.3333, 0.0, 0.4732], ["C", 0.1667, 0.1667, 0.4732], ["C", 0.3333, 0.5, 0.4732], ["C", 0.5, 0.8333, 0.4732], ["C", 0.5, 0.3333, 0.4732], ["C", 0.6667, 0.6667, 0.4732], ["C", 0.8333, 0.0, 0.4732], ["C", 0.6667, 0.1667, 0.4732], ["C", 0.8333, 0.5, 0.4732], ["C", 0.0, 0.8333, 0.4732], ["C", 0.0, 0.3333, 0.4732], ["Si", 0.1667, 0.6667, 0.4321], ["Si", 0.3333, 0.0, 0.4321], ["Si", 0.1667, 0.1667, 0.4321], ["Si", 0.3333, 0.5, 0.4321], ["Si", 0.5, 0.8333, 0.4321], ["Si", 0.5, 0.3333, 0.4321], ["Si", 0.6667, 0.6667, 0.4321], ["Si", 0.8333, 0.0, 0.4321], ["Si", 0.6667, 0.1667, 0.4321], ["Si", 0.8333, 0.5, 0.4321], ["Si", 0.0, 0.8333, 0.4321], ["Si", 0.0, 0.3333, 0.4321], ["C", 1.0, 0.5, 0.4186], ["C", 0.1667, 0.8333, 0.4186], ["C", 0.0, 0.0, 0.4186], ["C", 0.1667, 0.3333, 0.4186], ["C", 0.3333, 0.6667, 0.4186], ["C", 0.3333, 0.1667, 0.4186], ["C", 0.5, 0.5, 0.4186], ["C", 0.6667, 0.8333, 0.4186], ["C", 0.5, 1.0, 0.4186], ["C", 0.6667, 0.3333, 0.4186], ["C", 0.8333, 0.6667, 0.4186], ["C", 0.8333, 0.1667, 0.4186], ["Si", 1.0, 0.5, 0.3773], ["Si", 0.1667, 0.8333, 0.3773], ["Si", 0.0, 0.0, 0.3773], ["Si", 0.1667, 0.3333, 0.3773], ["Si", 0.3333, 0.6667, 0.3773], ["Si", 0.3333, 0.1667, 0.3773], ["Si", 0.5, 0.5, 0.3773], ["Si", 0.6667, 0.8333, 0.3773], ["Si", 0.5, 1.0, 0.3773], ["Si", 0.6667, 0.3333, 0.3773], ["Si", 0.8333, 0.6667, 0.3773], ["Si", 0.8333, 0.1667, 0.3773], ["C", 0.1667, 0.6667, 0.3636], ["C", 0.3333, 0.0, 0.3636], ["C", 0.1667, 0.1667, 0.3636], ["C", 0.3333, 0.5, 0.3636], ["C", 0.5, 0.8333, 0.3636], ["C", 0.5, 0.3333, 0.3636], ["C", 0.6667, 0.6667, 0.3636], ["C", 0.8333, 0.0, 0.3636], ["C", 0.6667, 0.1667, 0.3636], ["C", 0.8333, 0.5, 0.3636], ["C", 0.0, 0.8333, 0.3636], ["C", 0.0, 0.3333, 0.3636], ["H", 0.1667, 0.6667, 0.3403], ["H", 0.3333, 0.0, 0.3403], ["H", 0.1667, 0.1667, 0.3403], ["H", 0.3333, 0.5, 0.3403], ["H", 0.5, 0.8333, 0.3403], ["H", 0.5, 0.3333, 0.3403], ["H", 0.6667, 0.6667, 0.3403], ["H", 0.8333, 0.0, 0.3403], ["H", 0.6667, 0.1667, 0.3403], ["H", 0.8333, 0.5, 0.3403], ["H", 0.0, 0.8333, 0.3403], ["H", 0.0, 0.3333, 0.3403], ["Si", 0.9926, 0.503, 0.0001], ["Si", 0.1661, 0.8352, 0.0013], ["Si", 0.9963, 0.9987, 0.0075], ["Si", 0.1601, 0.3336, 0.9995], ["Si", 0.328, 0.6683, 0.9998], ["Si", 0.3326, 0.1672, 0.0002], ["Si", 0.4972, 0.5016, 0.0004], ["Si", 0.6601, 0.8318, 0.9993], ["Si", 0.5003, 0.0037, 0.9995], ["Si", 0.6635, 0.3361, 0.9983], ["Si", 0.8262, 0.6646, 0.9991], ["Si", 0.8294, 0.1694, 0.9983], ["C", 0.1631, 0.6669, 0.0141], ["C", 0.3337, 0.0028, 0.0139], ["C", 0.1639, 0.1679, 0.0134], ["C", 0.3284, 0.4998, 0.013], ["C", 0.4965, 0.8344, 0.0134], ["C", 0.4967, 0.3349, 0.0135], ["C", 0.6619, 0.6679, 0.0135], ["C", 0.8288, 0.0002, 0.0126], ["C", 0.6653, 0.1691, 0.013], ["C", 0.828, 0.5009, 0.0142], ["C", 0.9965, 0.8323, 0.0138], ["C", 0.9959, 0.334, 0.0127], ["Si", 0.1663, 0.6665, 0.0549], ["Si", 0.3345, 0.0008, 0.0549], ["Si", 0.1669, 0.1676, 0.0555], ["Si", 0.3325, 0.5003, 0.0546], ["Si", 0.499, 0.8332, 0.0546], ["Si", 0.5002, 0.3338, 0.0546], ["Si", 0.6653, 0.6662, 0.0547], ["Si", 0.8317, 1.0, 0.0552], ["Si", 0.6667, 0.1678, 0.0543], ["Si", 0.8319, 0.4997, 0.0547], ["Si", 0.9992, 0.8322, 0.0556], ["Si", 0.999, 0.3337, 0.0544], ["C", 0.1667, 0.5, 0.0684], ["C", 0.3333, 0.8333, 0.0684], ["C", 0.1667, 1.0, 0.0684], ["C", 0.3333, 0.3333, 0.0684], ["C", 0.5, 0.6667, 0.0684], ["C", 0.5, 0.1667, 0.0684], ["C", 0.6667, 0.5, 0.0684], ["C", 0.8333, 0.8333, 0.0684], ["C", 0.6667, 1.0, 0.0684], ["C", 0.8333, 0.3333, 0.0684], ["C", 0.0, 0.6667, 0.0684], ["C", 0.0, 0.1667, 0.0684], ["Si", 0.1667, 0.5, 0.1096], ["Si", 0.3333, 0.8333, 0.1096], ["Si", 0.1667, 1.0, 0.1096], ["Si", 0.3333, 0.3333, 0.1096], ["Si", 0.5, 0.6667, 0.1096], ["Si", 0.5, 0.1667, 0.1096], ["Si", 0.6667, 0.5, 0.1096], ["Si", 0.8333, 0.8333, 0.1096], ["Si", 0.6667, 1.0, 0.1096], ["Si", 0.8333, 0.3333, 0.1096], ["Si", 0.0, 0.6667, 0.1096], ["Si", 0.0, 0.1667, 0.1096], ["C", 0.1667, 0.6667, 0.1234], ["C", 0.3333, 0.0, 0.1234], ["C", 0.1667, 0.1667, 0.1234], ["C", 0.3333, 0.5, 0.1234], ["C", 0.5, 0.8333, 0.1234], ["C", 0.5, 0.3333, 0.1234], ["C", 0.6667, 0.6667, 0.1234], ["C", 0.8333, 0.0, 0.1234], ["C", 0.6667, 0.1667, 0.1234], ["C", 0.8333, 0.5, 0.1234], ["C", 0.0, 0.8333, 0.1234], ["C", 0.0, 0.3333, 0.1234], ["Si", 0.1667, 0.6667, 0.1645], ["Si", 0.3333, 0.0, 0.1645], ["Si", 0.1667, 0.1667, 0.1645], ["Si", 0.3333, 0.5, 0.1645], ["Si", 0.5, 0.8333, 0.1645], ["Si", 0.5, 0.3333, 0.1645], ["Si", 0.6667, 0.6667, 0.1645], ["Si", 0.8333, 0.0, 0.1645], ["Si", 0.6667, 0.1667, 0.1645], ["Si", 0.8333, 0.5, 0.1645], ["Si", 0.0, 0.8333, 0.1645], ["Si", 0.0, 0.3333, 0.1645], ["C", 1.0, 0.5, 0.178], ["C", 0.1667, 0.8333, 0.178], ["C", 0.0, 0.0, 0.178], ["C", 0.1667, 0.3333, 0.178], ["C", 0.3333, 0.6667, 0.178], ["C", 0.3333, 0.1667, 0.178], ["C", 0.5, 0.5, 0.178], ["C", 0.6667, 0.8333, 0.178], ["C", 0.5, 1.0, 0.178], ["C", 0.6667, 0.3333, 0.178], ["C", 0.8333, 0.6667, 0.178], ["C", 0.8333, 0.1667, 0.178], ["Si", 1.0, 0.5, 0.2193], ["Si", 0.1667, 0.8333, 0.2193], ["Si", 0.0, 0.0, 0.2193], ["Si", 0.1667, 0.3333, 0.2193], ["Si", 0.3333, 0.6667, 0.2193], ["Si", 0.3333, 0.1667, 0.2193], ["Si", 0.5, 0.5, 0.2193], ["Si", 0.6667, 0.8333, 0.2193], ["Si", 0.5, 1.0, 0.2193], ["Si", 0.6667, 0.3333, 0.2193], ["Si", 0.8333, 0.6667, 0.2193], ["Si", 0.8333, 0.1667, 0.2193], ["C", 0.1667, 0.6667, 0.233], ["C", 0.3333, 0.0, 0.233], ["C", 0.1667, 0.1667, 0.233], ["C", 0.3333, 0.5, 0.233], ["C", 0.5, 0.8333, 0.233], ["C", 0.5, 0.3333, 0.233], ["C", 0.6667, 0.6667, 0.233], ["C", 0.8333, 0.0, 0.233], ["C", 0.6667, 0.1667, 0.233], ["C", 0.8333, 0.5, 0.233], ["C", 0.0, 0.8333, 0.233], ["C", 0.0, 0.3333, 0.233], ["H", 0.1667, 0.6667, 0.2563], ["H", 0.3333, 0.0, 0.2563], ["H", 0.1667, 0.1667, 0.2563], ["H", 0.3333, 0.5, 0.2563], ["H", 0.5, 0.8333, 0.2563], ["H", 0.5, 0.3333, 0.2563], ["H", 0.6667, 0.6667, 0.2563], ["H", 0.8333, 0.0, 0.2563], ["H", 0.6667, 0.1667, 0.2563], ["H", 0.8333, 0.5, 0.2563], ["H", 0.0, 0.8333, 0.2563], ["H", 0.0, 0.3333, 0.2563], ["Hf", 0.0605, 0.3021, 0.8265], ["O", 0.4912, 0.8451, 0.9187], ["O", 0.6747, 0.3347, 0.6329], ["O", 0.0016, 0.7736, 0.75], ["Hf", 0.5067, 0.6782, 0.9338], ["O", 0.3468, 0.1906, 0.6321], ["O", 0.6155, 0.9035, 0.8002], ["O", 0.1596, 0.5569, 0.748], ["Hf", 0.6871, 0.0274, 0.9312], ["Hf", 0.0055, 0.4574, 0.7194], ["Hf", 0.4835, 0.2555, 0.8112], ["O", 0.0204, 0.097, 0.8095], ["O", 0.1199, 0.8894, 0.694], ["Er", 0.4175, 0.4761, 0.8662], ["Hf", 0.7636, 0.058, 0.7224], ["O", 0.8219, 0.1559, 0.963], ["O", 0.5655, 0.8741, 0.7352], ["O", 0.3615, 0.2898, 0.9014], ["Hf", 0.0088, 0.6996, 0.6654], ["O", 0.2325, 0.8083, 0.8538], ["O", 0.8619, 0.7471, 0.6835], ["O", 0.6097, 0.6522, 0.9015], ["O", 0.2801, 0.9682, 0.9085], ["O", 0.2902, 0.7916, 0.7884], ["Hf", 0.0282, 0.1656, 0.7664], ["O", 0.1201, 0.0566, 0.7447], ["O", 0.7292, 0.3403, 0.8322], ["O", 0.6616, 0.3866, 0.8909], ["O", 0.3235, 0.5039, 0.9168], ["O", 0.502, 0.0008, 0.9635], ["O", 0.6579, 0.3411, 0.9635], ["O", 0.8454, 0.4363, 0.7459], ["Hf", 0.1167, 0.699, 0.8204], ["O", 0.2309, 0.264, 0.6807], ["O", 0.635, 0.4016, 0.7813], ["O", 0.7107, 0.1262, 0.6833], ["O", 0.8518, 0.1748, 0.633], ["O", 0.4875, 0.5046, 0.9634], ["O", 0.0347, 0.9382, 0.8683], ["Hf", 0.3326, 0.989, 0.7007], ["O", 0.4094, 0.6023, 0.8265], ["Hf", 0.5067, 0.949, 0.7719], ["Hf", 0.0388, 0.1722, 0.6621], ["Hf", 0.8038, 0.5954, 0.7607], ["O", 0.3466, 0.5698, 0.6982], ["O", 0.6797, 0.1365, 0.7516], ["O", 0.659, 0.1362, 0.8984], ["Hf", 0.7631, 0.2981, 0.7826], ["O", 0.7538, 0.6782, 0.795], ["O", 0.3415, 0.6714, 0.6334], ["O", 0.1465, 0.8179, 0.6336], ["Hf", 0.3304, 0.3315, 0.9404], ["O", 0.3248, 0.1758, 0.9649], ["O", 0.7314, 0.695, 0.7337], ["Hf", 0.2713, 0.5624, 0.7824], ["O", 0.9575, 0.2532, 0.7341], ["O", 0.3727, 0.1363, 0.8471], ["O", 0.2185, 0.2806, 0.8468], ["O", 0.4755, 0.6345, 0.7671], ["Hf", 0.9393, 0.8826, 0.7195], ["O", 0.0173, 0.3488, 0.6793], ["Er", 0.4609, 0.1663, 0.8895], ["Hf", 0.4243, 0.3241, 0.6663], ["O", 0.0946, 0.8749, 0.8091], ["O", 0.9118, 0.2476, 0.793], ["O", 0.3551, 0.9782, 0.7438], ["O", 0.4555, 0.1901, 0.69], ["O", 0.8344, 0.6633, 0.6325], ["O", 0.6614, 0.83, 0.6321], ["O", 0.8194, 0.667, 0.9648], ["Hf", 0.1033, 0.7936, 0.8855], ["O", 0.1733, 0.8428, 0.9666], ["O", 0.922, 0.4258, 0.9073], ["O", 0.8539, 0.9761, 0.7493], ["O", 0.1318, 0.6306, 0.6873], ["O", 0.9205, 0.0376, 0.6943], ["O", 0.009, 0.0215, 0.6328], ["Hf", 0.1582, 0.0647, 0.8345], ["O", 0.9518, 0.634, 0.8537], ["O", 0.5461, 0.4413, 0.8347], ["O", 0.2891, 0.1344, 0.7935], ["O", 0.1961, 0.3519, 0.7827], ["Hf", 0.68, 0.6757, 0.6598], ["O", 0.9842, 0.5053, 0.9651], ["Hf", 0.5992, 0.7203, 0.8088], ["O", 0.651, 0.8335, 0.9635], ["Hf", 0.7969, 0.3158, 0.8747], ["O", 0.3248, 0.6706, 0.9636], ["O", 0.557, 0.1269, 0.7974], ["O", 0.9126, 0.5614, 0.7975], ["Hf", 0.221, 0.5326, 0.665], ["O", 0.862, 0.4823, 0.6867], ["Hf", 0.3165, 0.8554, 0.9379], ["Hf", 0.1855, 0.9435, 0.7693], ["O", 0.1687, 0.6899, 0.9142], ["O", 0.1342, 0.5174, 0.8185], ["Hf", 0.814, 0.8161, 0.8853], ["O", 0.9389, 0.2626, 0.86], ["O", 0.7186, 0.7263, 0.847], ["O", 0.1597, 0.3276, 0.963], ["O", 0.1701, 0.3564, 0.6327], ["Er", 0.1099, 0.4795, 0.9318], ["Hf", 0.5848, 0.9386, 0.661], ["Hf", 0.7698, 0.5566, 0.829], ["O", 0.5141, 0.0102, 0.6301], ["Er", 0.795, 0.5086, 0.9317], ["O", 0.4129, 0.8802, 0.6838], ["Hf", 0.5302, 0.6716, 0.7218], ["Hf", 0.8191, 0.3254, 0.6591], ["O", 0.5598, 0.5212, 0.6884], ["O", 0.5152, 0.5045, 0.6331], ["O", 0.6394, 0.8088, 0.6869], ["O", 0.9929, 0.5024, 0.634], ["O", 0.9056, 0.7224, 0.9063], ["O", 0.7994, 0.9628, 0.9091]]}, "structure_after_r2scan": {"lattice_angstrom": [[9.228, 5.328, 0.0], [-9.228, 5.328, 0.0], [0.0, 0.0, 45.934]], "sites_fractional": [["Si", 0.0009, 0.5, 0.5972], ["Si", 0.1662, 0.8311, 0.5982], ["Si", 0.004, 0.0021, 0.597], ["Si", 0.1702, 0.337, 0.5965], ["Si", 0.3368, 0.6678, 0.5973], ["Si", 0.3366, 0.1692, 0.597], ["Si", 0.5037, 0.4988, 0.5968], ["Si", 0.6679, 0.8323, 0.5957], ["Si", 0.5033, 0.0018, 0.5954], ["Si", 0.6686, 0.3325, 0.5967], ["Si", 0.8367, 0.6658, 0.5961], ["Si", 0.8388, 0.1666, 0.5964], ["C", 0.1687, 0.666, 0.5839], ["C", 0.3333, 0.9994, 0.584], ["C", 0.1694, 0.1692, 0.5832], ["C", 0.3379, 0.5018, 0.5834], ["C", 0.5016, 0.8331, 0.5828], ["C", 0.5036, 0.3338, 0.5828], ["C", 0.6692, 0.6662, 0.5831], ["C", 0.8352, 0.9991, 0.5831], ["C", 0.6713, 0.168, 0.5828], ["C", 0.8353, 0.4994, 0.583], ["C", 0.0022, 0.8343, 0.5834], ["C", 0.0026, 0.3351, 0.583], ["Si", 0.1669, 0.6664, 0.5424], ["Si", 0.3326, 0.9995, 0.5424], ["Si", 0.1671, 0.1672, 0.5421], ["Si", 0.3341, 0.5002, 0.5421], ["Si", 0.4999, 0.8329, 0.5418], ["Si", 0.5007, 0.3334, 0.5419], ["Si", 0.667, 0.6663, 0.5418], ["Si", 0.8336, 0.9998, 0.5419], ["Si", 0.6678, 0.1672, 0.5418], ["Si", 0.8336, 0.4996, 0.5419], ["Si", 0.0005, 0.8337, 0.5422], ["Si", 0.0003, 0.3338, 0.5419], ["C", 0.1667, 0.5, 0.5282], ["C", 0.3333, 0.8333, 0.5282], ["C", 0.1667, 1.0, 0.5282], ["C", 0.3333, 0.3333, 0.5282], ["C", 0.5, 0.6667, 0.5282], ["C", 0.5, 0.1667, 0.5282], ["C", 0.6667, 0.5, 0.5282], ["C", 0.8333, 0.8333, 0.5282], ["C", 0.6667, 1.0, 0.5282], ["C", 0.8333, 0.3333, 0.5282], ["C", 0.0, 0.6667, 0.5282], ["C", 0.0, 0.1667, 0.5282], ["Si", 0.1667, 0.5, 0.487], ["Si", 0.3333, 0.8333, 0.487], ["Si", 0.1667, 1.0, 0.487], ["Si", 0.3333, 0.3333, 0.487], ["Si", 0.5, 0.6667, 0.487], ["Si", 0.5, 0.1667, 0.487], ["Si", 0.6667, 0.5, 0.487], ["Si", 0.8333, 0.8333, 0.487], ["Si", 0.6667, 1.0, 0.487], ["Si", 0.8333, 0.3333, 0.487], ["Si", 0.0, 0.6667, 0.487], ["Si", 0.0, 0.1667, 0.487], ["C", 0.1667, 0.6667, 0.4732], ["C", 0.3333, 0.0, 0.4732], ["C", 0.1667, 0.1667, 0.4732], ["C", 0.3333, 0.5, 0.4732], ["C", 0.5, 0.8333, 0.4732], ["C", 0.5, 0.3333, 0.4732], ["C", 0.6667, 0.6667, 0.4732], ["C", 0.8333, 0.0, 0.4732], ["C", 0.6667, 0.1667, 0.4732], ["C", 0.8333, 0.5, 0.4732], ["C", 0.0, 0.8333, 0.4732], ["C", 0.0, 0.3333, 0.4732], ["Si", 0.1667, 0.6667, 0.4321], ["Si", 0.3333, 0.0, 0.4321], ["Si", 0.1667, 0.1667, 0.4321], ["Si", 0.3333, 0.5, 0.4321], ["Si", 0.5, 0.8333, 0.4321], ["Si", 0.5, 0.3333, 0.4321], ["Si", 0.6667, 0.6667, 0.4321], ["Si", 0.8333, 0.0, 0.4321], ["Si", 0.6667, 0.1667, 0.4321], ["Si", 0.8333, 0.5, 0.4321], ["Si", 0.0, 0.8333, 0.4321], ["Si", 0.0, 0.3333, 0.4321], ["C", 1.0, 0.5, 0.4186], ["C", 0.1667, 0.8333, 0.4186], ["C", 0.0, 0.0, 0.4186], ["C", 0.1667, 0.3333, 0.4186], ["C", 0.3333, 0.6667, 0.4186], ["C", 0.3333, 0.1667, 0.4186], ["C", 0.5, 0.5, 0.4186], ["C", 0.6667, 0.8333, 0.4186], ["C", 0.5, 1.0, 0.4186], ["C", 0.6667, 0.3333, 0.4186], ["C", 0.8333, 0.6667, 0.4186], ["C", 0.8333, 0.1667, 0.4186], ["Si", 1.0, 0.5, 0.3773], ["Si", 0.1667, 0.8333, 0.3773], ["Si", 0.0, 0.0, 0.3773], ["Si", 0.1667, 0.3333, 0.3773], ["Si", 0.3333, 0.6667, 0.3773], ["Si", 0.3333, 0.1667, 0.3773], ["Si", 0.5, 0.5, 0.3773], ["Si", 0.6667, 0.8333, 0.3773], ["Si", 0.5, 1.0, 0.3773], ["Si", 0.6667, 0.3333, 0.3773], ["Si", 0.8333, 0.6667, 0.3773], ["Si", 0.8333, 0.1667, 0.3773], ["C", 0.1667, 0.6667, 0.3636], ["C", 0.3333, 0.0, 0.3636], ["C", 0.1667, 0.1667, 0.3636], ["C", 0.3333, 0.5, 0.3636], ["C", 0.5, 0.8333, 0.3636], ["C", 0.5, 0.3333, 0.3636], ["C", 0.6667, 0.6667, 0.3636], ["C", 0.8333, 0.0, 0.3636], ["C", 0.6667, 0.1667, 0.3636], ["C", 0.8333, 0.5, 0.3636], ["C", 0.0, 0.8333, 0.3636], ["C", 0.0, 0.3333, 0.3636], ["H", 0.1667, 0.6667, 0.3403], ["H", 0.3333, 0.0, 0.3403], ["H", 0.1667, 0.1667, 0.3403], ["H", 0.3333, 0.5, 0.3403], ["H", 0.5, 0.8333, 0.3403], ["H", 0.5, 0.3333, 0.3403], ["H", 0.6667, 0.6667, 0.3403], ["H", 0.8333, 0.0, 0.3403], ["H", 0.6667, 0.1667, 0.3403], ["H", 0.8333, 0.5, 0.3403], ["H", 0.0, 0.8333, 0.3403], ["H", 0.0, 0.3333, 0.3403], ["Si", 0.9933, 0.5007, 0.9999], ["Si", 0.1664, 0.833, 0.0008], ["Si", 0.9967, 0.9969, 0.0071], ["Si", 0.1609, 0.3313, 0.9996], ["Si", 0.3286, 0.6654, 0.9997], ["Si", 0.3325, 0.1643, 0.0003], ["Si", 0.4976, 0.4986, 0.0004], ["Si", 0.6607, 0.829, 0.9992], ["Si", 0.5007, 0.0011, 0.9992], ["Si", 0.664, 0.3334, 0.998], ["Si", 0.8265, 0.6618, 0.9985], ["Si", 0.8299, 0.1665, 0.9981], ["C", 0.1634, 0.665, 0.0139], ["C", 0.3337, 0.0002, 0.0138], ["C", 0.1641, 0.1657, 0.0136], ["C", 0.3294, 0.4978, 0.013], ["C", 0.4971, 0.8323, 0.0133], ["C", 0.4973, 0.3325, 0.0134], ["C", 0.6627, 0.6656, 0.0133], ["C", 0.8292, 0.9979, 0.0127], ["C", 0.6657, 0.1669, 0.0128], ["C", 0.8286, 0.4987, 0.014], ["C", 0.9966, 0.8302, 0.0134], ["C", 0.9963, 0.332, 0.0127], ["Si", 0.1664, 0.6662, 0.0547], ["Si", 0.3346, 0.0004, 0.0547], ["Si", 0.1668, 0.1671, 0.0555], ["Si", 0.3325, 0.4999, 0.0545], ["Si", 0.499, 0.8327, 0.0544], ["Si", 0.5004, 0.3334, 0.0545], ["Si", 0.6654, 0.6657, 0.0545], ["Si", 0.8318, 0.9995, 0.0551], ["Si", 0.6667, 0.1674, 0.054], ["Si", 0.8319, 0.4993, 0.0544], ["Si", 0.9992, 0.8319, 0.0553], ["Si", 0.9989, 0.3334, 0.0542], ["C", 0.1667, 0.5, 0.0684], ["C", 0.3333, 0.8333, 0.0684], ["C", 0.1667, 1.0, 0.0684], ["C", 0.3333, 0.3333, 0.0684], ["C", 0.5, 0.6667, 0.0684], ["C", 0.5, 0.1667, 0.0684], ["C", 0.6667, 0.5, 0.0684], ["C", 0.8333, 0.8333, 0.0684], ["C", 0.6667, 1.0, 0.0684], ["C", 0.8333, 0.3333, 0.0684], ["C", 0.0, 0.6667, 0.0684], ["C", 0.0, 0.1667, 0.0684], ["Si", 0.1667, 0.5, 0.1096], ["Si", 0.3333, 0.8333, 0.1096], ["Si", 0.1667, 1.0, 0.1096], ["Si", 0.3333, 0.3333, 0.1096], ["Si", 0.5, 0.6667, 0.1096], ["Si", 0.5, 0.1667, 0.1096], ["Si", 0.6667, 0.5, 0.1096], ["Si", 0.8333, 0.8333, 0.1096], ["Si", 0.6667, 1.0, 0.1096], ["Si", 0.8333, 0.3333, 0.1096], ["Si", 0.0, 0.6667, 0.1096], ["Si", 0.0, 0.1667, 0.1096], ["C", 0.1667, 0.6667, 0.1234], ["C", 0.3333, 0.0, 0.1234], ["C", 0.1667, 0.1667, 0.1234], ["C", 0.3333, 0.5, 0.1234], ["C", 0.5, 0.8333, 0.1234], ["C", 0.5, 0.3333, 0.1234], ["C", 0.6667, 0.6667, 0.1234], ["C", 0.8333, 0.0, 0.1234], ["C", 0.6667, 0.1667, 0.1234], ["C", 0.8333, 0.5, 0.1234], ["C", 0.0, 0.8333, 0.1234], ["C", 0.0, 0.3333, 0.1234], ["Si", 0.1667, 0.6667, 0.1645], ["Si", 0.3333, 0.0, 0.1645], ["Si", 0.1667, 0.1667, 0.1645], ["Si", 0.3333, 0.5, 0.1645], ["Si", 0.5, 0.8333, 0.1645], ["Si", 0.5, 0.3333, 0.1645], ["Si", 0.6667, 0.6667, 0.1645], ["Si", 0.8333, 0.0, 0.1645], ["Si", 0.6667, 0.1667, 0.1645], ["Si", 0.8333, 0.5, 0.1645], ["Si", 0.0, 0.8333, 0.1645], ["Si", 0.0, 0.3333, 0.1645], ["C", 1.0, 0.5, 0.178], ["C", 0.1667, 0.8333, 0.178], ["C", 0.0, 0.0, 0.178], ["C", 0.1667, 0.3333, 0.178], ["C", 0.3333, 0.6667, 0.178], ["C", 0.3333, 0.1667, 0.178], ["C", 0.5, 0.5, 0.178], ["C", 0.6667, 0.8333, 0.178], ["C", 0.5, 1.0, 0.178], ["C", 0.6667, 0.3333, 0.178], ["C", 0.8333, 0.6667, 0.178], ["C", 0.8333, 0.1667, 0.178], ["Si", 1.0, 0.5, 0.2193], ["Si", 0.1667, 0.8333, 0.2193], ["Si", 0.0, 0.0, 0.2193], ["Si", 0.1667, 0.3333, 0.2193], ["Si", 0.3333, 0.6667, 0.2193], ["Si", 0.3333, 0.1667, 0.2193], ["Si", 0.5, 0.5, 0.2193], ["Si", 0.6667, 0.8333, 0.2193], ["Si", 0.5, 1.0, 0.2193], ["Si", 0.6667, 0.3333, 0.2193], ["Si", 0.8333, 0.6667, 0.2193], ["Si", 0.8333, 0.1667, 0.2193], ["C", 0.1667, 0.6667, 0.233], ["C", 0.3333, 0.0, 0.233], ["C", 0.1667, 0.1667, 0.233], ["C", 0.3333, 0.5, 0.233], ["C", 0.5, 0.8333, 0.233], ["C", 0.5, 0.3333, 0.233], ["C", 0.6667, 0.6667, 0.233], ["C", 0.8333, 0.0, 0.233], ["C", 0.6667, 0.1667, 0.233], ["C", 0.8333, 0.5, 0.233], ["C", 0.0, 0.8333, 0.233], ["C", 0.0, 0.3333, 0.233], ["H", 0.1667, 0.6667, 0.2563], ["H", 0.3333, 0.0, 0.2563], ["H", 0.1667, 0.1667, 0.2563], ["H", 0.3333, 0.5, 0.2563], ["H", 0.5, 0.8333, 0.2563], ["H", 0.5, 0.3333, 0.2563], ["H", 0.6667, 0.6667, 0.2563], ["H", 0.8333, 0.0, 0.2563], ["H", 0.6667, 0.1667, 0.2563], ["H", 0.8333, 0.5, 0.2563], ["H", 0.0, 0.8333, 0.2563], ["H", 0.0, 0.3333, 0.2563], ["Hf", 0.0645, 0.2854, 0.8266], ["O", 0.4944, 0.837, 0.9187], ["O", 0.6756, 0.3294, 0.6328], ["O", 0.0065, 0.758, 0.7505], ["Hf", 0.5094, 0.6698, 0.9333], ["O", 0.3477, 0.1861, 0.6319], ["O", 0.618, 0.8844, 0.8002], ["O", 0.1658, 0.5393, 0.747], ["Hf", 0.691, 0.0167, 0.9314], ["Hf", 0.0075, 0.4418, 0.719], ["Hf", 0.4938, 0.2388, 0.813], ["O", 0.0291, 0.0831, 0.8097], ["O", 0.1242, 0.8773, 0.6944], ["Er", 0.4212, 0.4606, 0.866], ["Hf", 0.7659, 0.0397, 0.7217], ["O", 0.8243, 0.1502, 0.9629], ["O", 0.5674, 0.8569, 0.7356], ["O", 0.3712, 0.2844, 0.9021], ["Hf", 0.0117, 0.6885, 0.6647], ["O", 0.2378, 0.7891, 0.8544], ["O", 0.8657, 0.7352, 0.6833], ["O", 0.6112, 0.6412, 0.9013], ["O", 0.2858, 0.9588, 0.9078], ["O", 0.2923, 0.7724, 0.7883], ["Hf", 0.0292, 0.149, 0.7663], ["O", 0.1252, 0.0416, 0.7457], ["O", 0.7311, 0.3241, 0.8332], ["O", 0.6717, 0.3786, 0.892], ["O", 0.3247, 0.4957, 0.9166], ["O", 0.5028, 0.9961, 0.9632], ["O", 0.6598, 0.3367, 0.9631], ["O", 0.8497, 0.4207, 0.7462], ["Hf", 0.123, 0.6817, 0.8208], ["O", 0.2345, 0.2586, 0.6802], ["O", 0.642, 0.384, 0.7826], ["O", 0.7144, 0.1121, 0.683], ["O", 0.8544, 0.1714, 0.6324], ["O", 0.4877, 0.4985, 0.9634], ["O", 0.0392, 0.9232, 0.8684], ["Hf", 0.3353, 0.9803, 0.7018], ["O", 0.4143, 0.5849, 0.8275], ["Hf", 0.5098, 0.9316, 0.772], ["Hf", 0.0405, 0.1632, 0.6622], ["Hf", 0.8099, 0.5808, 0.7612], ["O", 0.355, 0.5616, 0.697], ["O", 0.6823, 0.1182, 0.7513], ["O", 0.6618, 0.1246, 0.8985], ["Hf", 0.7658, 0.2782, 0.7819], ["O", 0.7548, 0.6588, 0.7952], ["O", 0.3415, 0.667, 0.6334], ["O", 0.1468, 0.8121, 0.6334], ["Hf", 0.3317, 0.3263, 0.9404], ["O", 0.3246, 0.1715, 0.965], ["O", 0.7363, 0.6782, 0.7337], ["Hf", 0.2746, 0.5446, 0.7817], ["O", 0.9589, 0.2368, 0.7337], ["O", 0.3801, 0.1222, 0.8491], ["O", 0.2254, 0.2679, 0.847], ["O", 0.4796, 0.6162, 0.7673], ["Hf", 0.944, 0.8667, 0.7195], ["O", 0.0186, 0.3382, 0.6789], ["Er", 0.4684, 0.1595, 0.8912], ["Hf", 0.4281, 0.3165, 0.6663], ["O", 0.1005, 0.8588, 0.8101], ["O", 0.9149, 0.2296, 0.7932], ["O", 0.3591, 0.9651, 0.7446], ["O", 0.4571, 0.1796, 0.6896], ["O", 0.835, 0.6584, 0.6321], ["O", 0.6615, 0.8228, 0.6321], ["O", 0.8193, 0.6591, 0.9641], ["Hf", 0.1077, 0.7802, 0.8853], ["O", 0.175, 0.8391, 0.966], ["O", 0.9291, 0.4102, 0.9085], ["O", 0.8572, 0.9598, 0.7488], ["O", 0.1335, 0.6186, 0.6869], ["O", 0.9281, 0.0242, 0.6944], ["O", 0.0092, 0.0156, 0.6323], ["Hf", 0.1666, 0.0512, 0.8349], ["O", 0.958, 0.614, 0.8544], ["O", 0.5519, 0.4269, 0.8359], ["O", 0.2986, 0.1174, 0.7951], ["O", 0.1996, 0.3348, 0.7817], ["Hf", 0.6838, 0.669, 0.6597], ["O", 0.9863, 0.5015, 0.9648], ["Hf", 0.6025, 0.7027, 0.8094], ["O", 0.6523, 0.8278, 0.9634], ["Hf", 0.8036, 0.3047, 0.8756], ["O", 0.3252, 0.6643, 0.9635], ["O", 0.5637, 0.1096, 0.7977], ["O", 0.9192, 0.5486, 0.7981], ["Hf", 0.2242, 0.5232, 0.6646], ["O", 0.8628, 0.4686, 0.6872], ["Hf", 0.3194, 0.8481, 0.9381], ["Hf", 0.1895, 0.9284, 0.7702], ["O", 0.1722, 0.6795, 0.9148], ["O", 0.1391, 0.4994, 0.8178], ["Hf", 0.8179, 0.802, 0.8858], ["O", 0.9422, 0.2482, 0.8599], ["O", 0.7282, 0.7137, 0.8472], ["O", 0.1622, 0.3252, 0.9633], ["O", 0.1708, 0.3496, 0.6324], ["Er", 0.116, 0.4751, 0.933], ["Hf", 0.5813, 0.9256, 0.661], ["Hf", 0.776, 0.5419, 0.8297], ["O", 0.5175, 0.0052, 0.6305], ["Er", 0.8059, 0.4994, 0.9323], ["O", 0.413, 0.8707, 0.6846], ["Hf", 0.5357, 0.657, 0.7219], ["Hf", 0.8174, 0.3144, 0.659], ["O", 0.5668, 0.5128, 0.6881], ["O", 0.5161, 0.5004, 0.633], ["O", 0.6453, 0.8018, 0.6876], ["O", 0.9914, 0.4962, 0.6338], ["O", 0.908, 0.7058, 0.906], ["O", 0.8021, 0.9499, 0.9094]]}, "definitions": "The barrier for holes is the channel's valence edge less the insulator's, and that for electrons is the insulator's conduction edge less the channel's. By our own rule, the glass's valence edge passes over one filled level for every 20 anions, which in oxides usually puts it 0.2 to 0.7 eV under the highest, and with nitrogen can put it further. Its conduction edge passes over up to as many empty levels that are spread over fewer than ten atoms.", "run_times": ["r²SCAN and HSE06 on the channel's crystal in our DFT code (8 atoms): 8 s on 16 vCPUs (Intel Xeon).", "melt, quench and vibrations of the glass with PET-MAD, 6 runs (103 atoms): 1,896 to 2,025 s each on 4 vCPUs (AMD EPYC).", "r²SCAN relaxation of the glass in our DFT code, 6 runs (103 atoms): 362 to 1,810 s each on 16 vCPUs (Intel Xeon).", "levels of the glass in our DFT code, once with HSE06 and twice with dielectric-dependent PBE0, 6 runs (103 atoms): 726 to 2,652 s each on 16 vCPUs (Intel Xeon).", "melt and quench of the insulator on the channel with PET-MAD, 10 runs (283 atoms): 1,172 to 6,024 s each on 16 vCPUs (AMD EPYC).", "r²SCAN relaxation of the stack in our DFT code, 10 runs (379 atoms): 247 to 1,017 s each on 16 vCPUs (Intel Xeon)."]}